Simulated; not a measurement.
{"formula": "Ag2Ti4O9", "space_group": "C2/m", "property": "point defect", "of": {"defect": "interstitial Ag"}, "method": {"name": "DD-RSH-CAM supercell at one k-point, with the atoms held where r²SCAN left them after a search in PBEsol, and corrected for its size", "program": "VASP 6.6.1, with our DFT code for the band gap and the permittivities, and pydefect 0.10.1 for the correction", "known_error": "This sort of defect wasn't checked systematically, but donors' levels deeper than 0.1 eV were 0.4 eV from measured ones on average, and anion vacancies' 0.2 eV."}, "notes": ["Charges from +3 to −1 were calculated, in a supercell of 90 atoms whose images lie 10.4 Å apart. There, at one mean-value k-point, away from Γ, VASP relaxed ten defect structures with PBEsol, and then, with r²SCAN, the best at each charge that the defect held. A relaxation stops, often at its first step in the second functional, once it is predicted to gain under 4 meV more in the first or 8 meV in the second, and that gain is counted. One that runs out of steps may have up to 50 meV left. The size correction (after Kumagai and Oba) uses a static permittivity of 14 to 24 by axis.", "Only its likeliest places were calculated, so a lower one may have been missed.", "The remaining notes are on the crystal's structure and ground state.", "r²SCAN puts Cu's and Ag's filled d levels too high, so such a compound's gap is typically 0.8 to 1.5 eV too narrow, and can close."], "caution": "Some of these results are doubtful; see the notes after them.", "values": {"stable_charges": null, "transition_levels": null}, "structure": {"cell": {"a": 17.57, "b": 3.721, "c": 12.132, "beta": 110.14}, "sites": [["Ag", "4i", 0.0187, 0, 0.3801], ["Ag", "4i", 0.0597, 0, 0.1585], ["Ti", "4i", 0.2564, 0, 0.8363], ["Ti", "4i", 0.3017, 0, 0.6086], ["Ti", "4i", 0.3454, 0, 0.3821], ["Ti", "4i", 0.3853, 0, 0.1445], ["O", "4i", 0.1439, 0, 0.8436], ["O", "4i", 0.1873, 0, 0.6332], ["O", "4i", 0.229, 0, 0.4209], ["O", "4i", 0.2709, 0, 0.2057], ["O", "4i", 0.3188, 0, 0.9817], ["O", "4i", 0.3437, 0, 0.7665], ["O", "4i", 0.3881, 0, 0.5509], ["O", "4i", 0.4306, 0, 0.3354], ["O", "4i", 0.4813, 0, 0.1366]], "relaxed_in": "r²SCAN", "starting_structure": "a calculated one from the Materials Cloud three-dimensional crystals database, as copied in the data set Massive Atomic Diversity"}, "ground_state": {"method": "r²SCAN", "program": "our DFT code", "energy_above_hull_meV_per_atom": 20, "magnetic_order": "none"}, "notes_on_the_results": {"notes": ["VASP then ran DD-RSH-CAM on five of the defect's structures and on the perfect cell, with the atoms held. Those are the states that were stable in r²SCAN or might become so, and the hybrid hasn't tested any other charge. The valence-band top is the perfect cell's highest level, moved by r²SCAN's step from its k-point to the true top, and the gap of 4.2 eV is DD-RSH-CAM's by our DFT code. DD-RSH-CAM's share of exact exchange falls from 100% at short range to 19% at long range, which is the inverse of the crystal's electronic permittivity, and is half way between at 0.3 Å. Where a band edge is made of d levels whose shell isn't full, DD-RSH-CAM's gap can be far too wide: by 1 to 3 eV in the monoxides from MnO to NiO (Liu et al., 2020, J. Phys.: Condens. Matter 32, 015502). In our tests it is 0.7 eV too wide in TiO₂, whose shell is empty, and in LiCoO₂, whose cobalt has no moment, it is 6.5 eV where HSE06 gives 4.2.", "Its levels in DD-RSH-CAM aren't settled, since not every run finished soundly.", "Counting from the valence-band top, the study from r²SCAN's energies, in HSE06's gap of 3.2 eV, has (+1/0) shallow, about 0.12 eV from the conduction-band bottom by a hydrogen-like model.", "These further numbers aren't settled. By DD-RSH-CAM's own states, at +1, 0 and −1, (+1/0) lies 0.79 eV below the conduction-band bottom."]}, "run_times": {"this_property": ["Our DFT code, r²SCAN DFPT permittivity and Born charges with their ground state (30 atoms, 60 k-points, 80-point k-mesh for the field's response in a reduced basis): 13 min on 16 vCPUs (AMD EPYC).", "Our DFT code, RPA@r²SCAN dielectric matrix at one q-point with its ground state (30 atoms, 3 k-points, 1,553 empty bands, 150 eV screening cutoff): 57 s on 16 vCPUs (Intel Xeon).", "Our DFT code, DD-RSH-CAM single point (30 atoms, 36 k-points): 4.5 min on 16 vCPUs (Intel Xeon).", "Our DFT code, DD-RSH-CAM's screened stand-in single point with band energies (30 atoms, 36 k-points, bands at 2 k-points): 7.0 min on 16 vCPUs (AMD EPYC).", "Our DFT code, r²SCAN single point (30 atoms, 36 k-points): 19 s on 4 vCPUs (Intel Xeon).", "Our DFT code, HSE06 single point with band energies (30 atoms, 36 k-points, bands at 2 k-points): 6.9 min on 16 vCPUs (Intel Xeon).", "Our DFT code, r²SCAN single point with band energies (30 atoms, 60 k-points, bands at 4 k-points): 11 s on 16 vCPUs (Intel Xeon).", "Our DFT code, r²SCAN DFPT Γ-point phonons, permittivity and Born charges with their ground state (30 atoms, 60 k-points, 80-point k-mesh for the field's response in a reduced basis): 2.3 h on 16 vCPUs (AMD EPYC).", "pydefect, finite-size charge corrections, 18 runs: 2 to 3 s each on 4 vCPUs, summing to 43 s.", "Its runs, timed or not, include those on the perfect crystal, and the semilocal search for the defect's structures."]}}